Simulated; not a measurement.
{"step": "Ru(Cp)* + O* → Ru(cyclo[CCHCHCHCH])* + OH*", "abbreviations": {"Cp": "cyclopentadienyl, C5H5"}, "face": "Ru(0001)", "about": "Part of a network of reactions for the thermal atomic layer deposition of Ru on itself. The slab was cut from the crystal at rev-vdW-DF2's lattice (a = 2.711, c = 4.276 Å), and is 6.4 Å thick, with its lowest 50% of atoms held. In rev-vdW-DF2's tests of this slab with Cl, CO and an adatom, a finer k-mesh than the energies' moved an energy of adsorption by up to 0.01 eV (0.5%), a wider cell (where the site was the same) by 0.01 eV (0.6%), and more held layers by 0.07 eV (3.3%), where the percentages are of those energies' mean size.", "method": "Plane-wave PAW DFT in our DFT code. rev-vdW-DF2 made the structures and vibrations, from starts that learned potentials proposed, and r²SCAN+rVV10, optB88-vdW and RPBE are single points on those structures. optB88-vdW is close kin to rev-vdW-DF2, so their agreement shows little, and RPBE has no dispersion, so it binds large fragments too weakly. A star marks what is adsorbed. Each fragment is alone in its cell on a clean face, where a film that grows is crowded and rough. Energies are electronic, with no zero-point energy unless they say so. The slab is Ru64, with its lowest 32 atoms held, in a cell of 1.02 nm² by 25 Å, with a dipole correction. Its k-mesh is 2×2 shifted for structures and 3×3 shifted for energies, which are extrapolated from a Gaussian smearing of 0.2 eV. Each energy had a search for lower electronic states. rev-vdW-DF2's also tested for a magnet, and the other methods have spin only where it found one. Wavenumbers are with the slab held still, so by the reduced mass the stretch of a bond to one of its atoms is too low, by up to about half where that atom is much the lighter. Reactants and products are each at their lowest found, and apart, from runs that aren't among those timed here. Atoms count as bonded within 1.22 times the sum of their covalent radii plus 0.1 Å, and hollows of different stacking aren't told apart.", "search": "The learned potential PET-MAD began 18 scans and 40 guesses with the bonds half made, and refined the lowest, which it also tried at 24 other places. Another learned potential climbed from 32 copies of the lowest tops. DFT tried 4 of the lowest paths, and a lower one may exist. Moves between sites and conformers are taken to be faster than the step. One calculator jumped between all these structures, which is the likely cause of any warning on its trajectory's energy.", "known_errors": ["Against 15 barriers of small molecules on Ru, Rh, Ir and NiAl, derived from measurements (three are those of functionals that match molecular beams, one of them RPBE), the mean absolute error was 0.41 eV (46% of the mean size) in rev-vdW-DF2, 0.50 (55%) in r²SCAN+rVV10, 0.35 (39%) in optB88-vdW and 0.16 (18%) in RPBE. On average rev-vdW-DF2 put the 7 from the gas 0.56 eV (77%) too low, the 5 splittings on the surface 0.29 eV (31%) too low and the 3 recombinations 0.28 eV (22%) too high. In rev-vdW-DF2, 29 differences between them of over 0.2 eV (0.87 on average) were 58% off, and 86% had the right sign. So rev-vdW-DF2 missed our pass mark (0.2 eV and 25%, with differences under 50% off and 85% right in sign). RPBE met it. Trends between faces are barely tested. No measured case had a halogen, a precursor or a large ligand, or was on Mo or a silicide.", "In all 26 whole reactions that were checked against tabulated enthalpies (of metal halides, carbonyls and RuO₄), all four methods put the way from the gaseous precursor to the film too far uphill, by a mean 1.6 to 1.9 eV a molecule (47% to 57% of the mean size). Their spread doesn't show this error, and how it's shared among the steps is unknown.", "A random 162 steps were searched again on PET-MAD alone, about three times as hard and from another seed. In rev-vdW-DF2 its top was over 0.1 eV lower (about 14% of a typical barrier) in 24, and that much higher in 11. Only 10 of the lower ones were converged saddles that lead to the products, and those were at most 0.5 eV lower.", "As a test of the program alone, VASP made r²SCAN+rVV10 single points on the same structures for 1099 steps of smaller fragments without spin. Its barriers differed from our DFT code's by a mean 0.004 eV (0.6% of their mean size), and by at most 0.03."], "outcome": "The top is a saddle that was converged on DFT's forces, with a negative curvature along its mode. DFT relaxations from its two sides gave the structures before and after it. Those could stop at 0.05 eV/Å, so either may be a shelf and no true minimum.", "top_above_the_reactants_eV": {"rev-vdW-DF2": 1.83, "r²SCAN+rVV10": 1.9, "optB88-vdW": 1.93, "RPBE": 2.13, "range": "0.30 eV, 15% of their mean size (0.10 eV without RPBE)"}, "reaction_energy_eV": {"rev-vdW-DF2": 0.55, "r²SCAN+rVV10": 0.54, "optB88-vdW": 0.71, "RPBE": 1.23, "range": "0.69 eV, 91% of their mean size (0.17 eV without RPBE)", "signs": "agree"}, "rates": {"about": "By transition-state theory, at kT/h over the highest in free energy of the top and the two sides, with no tunnelling, diffusion or count of equivalent paths. Where two fragments meet, a constant is per site, and is to be multiplied by both coverages. The adsorbate's atoms vibrate harmonically on a rigid slab, with imaginary modes and those under 50 cm⁻¹ raised to that, which understates the entropy of what is loosely bound.", "°C": [200, 300, 400], "forward": {"rev-vdW-DF2_zero_point_change_to_the_top_eV": -0.18, "rev-vdW-DF2_prefactor_over_the_top_at_300_°C_per_s": "6.5e+11", "log10_rate_constant_per_s": {"rev-vdW-DF2": [-5.8, -2.7, -0.5], "r²SCAN+rVV10": [-6.6, -3.4, -1.1], "optB88-vdW": [-6.9, -3.6, -1.3], "RPBE": [-9.0, -5.3, -2.7], "range": [3.2, 2.6, 2.2], "range_without_RPBE": [1.1, 0.9, 0.8]}}, "backward": {"rev-vdW-DF2_zero_point_change_to_the_top_eV": -0.09, "rev-vdW-DF2_prefactor_over_the_top_at_300_°C_per_s": "8.0e+12", "log10_rate_constant_per_s": {"rev-vdW-DF2": [0.2, 2.4, 4.0], "r²SCAN+rVV10": [-0.7, 1.6, 3.3], "optB88-vdW": [0.8, 2.9, 4.4], "RPBE": [4.3, 5.8, 6.9], "range": [5.0, 4.2, 3.6], "range_without_RPBE": [1.5, 1.3, 1.1]}}}, "in_rev-vdW-DF2": {"apart": {"Ru(Cp)*": "Ru to 3 Ru", "O*": "O to 3 Ru", "Ru(cyclo[CCHCHCHCH])*": "Ru to 3 Ru; C to 1 Ru (×5)", "OH*": "O to 3 Ru"}, "along_the_path": {"before": {"eV_against_the_top_on_the_structures_mesh": -1.81, "parting_C6–H7_Å": 1.09, "forming_H7–O12_Å": 3.49, "bonded": "Ru to 3 Ru; O to 3 Ru"}, "top": {"eV_against_the_top_on_the_structures_mesh": 0.0, "parting_C6–H7_Å": 1.51, "forming_H7–O12_Å": 1.18, "bonded": "Ru to 3 Ru; C to 1 Ru; O to 3 Ru"}, "after": {"eV_against_the_top_on_the_structures_mesh": -0.55, "parting_C6–H7_Å": 2.78, "forming_H7–O12_Å": 0.98, "bonded": "Ru to 3 Ru; C to 1 Ru; O to 3 Ru"}}, "at_the_top": {"bonds_to_the_slab_Å": {"Ru1–Ru(s)": [2.42, 2.51, 2.51], "C6–Ru(s)": [2.31], "O12–Ru(s)": [2.08, 2.08, 2.19]}, "own_bonds_Å": {"Ru1–C2": 2.27, "Ru1–C4": 2.26, "C2–C4": 1.43, "Ru1–C6": 2.31, "C4–C6": 1.46, "Ru1–C8": 2.26, "C6–C8": 1.46, "Ru1–C10": 2.26, "C2–C10": 1.43, "C8–C10": 1.43, "H7–O12": 1.18}, "bader_charge_e": -0.73, "bader_charges_e": {"Ru1": 0.25, "C2": -0.1, "C4": -0.1, "C6": -0.33, "C8": -0.1, "C10": -0.1, "O12": -0.98}, "work_function_eV": {"clean": 5.3, "with_it": 4.39}, "d_band_centre_of_the_bonded_atoms_when_clean_eV": -1.46, "largest_move_of_a_slab_atom_Å": 0.18, "wavenumbers_cm-1": "1276i 73 101 108 152 156 167 274 308 313 328 359 452 540 553 773 794 804 808 853 867 979 1000 1036 1038 1078 1171 1259 1268 1349 1361 1389 3117 3117 3138 3150", "structure_Å": "Ru1 0.00 0.00 1.85; C2 -0.90 -0.31 3.91; H3 -0.67 -1.18 4.51; C4 -1.96 -0.20 2.96; H5 -2.70 -0.97 2.75; C6 -1.95 1.13 2.35; H7 -3.23 1.87 2.05; C8 -0.81 1.80 2.96; H9 -0.50 2.82 2.75; C10 -0.19 0.93 3.91; H11 0.69 1.17 4.51; O12 -4.10 2.37 1.43; Ru(s) -1.40 -0.90 -0.03; Ru(s) 1.45 -0.84 0.10; Ru(s) 0.08 1.67 -0.03; Ru(s) -2.56 1.48 0.15; Ru(s) -4.00 3.94 0.07; Ru(s) -5.41 1.50 0.07"}}, "doubts": ["Some of these results are doubtful; see the notes after them."], "notes_on_the_results": {"doubts": ["Ru(cyclo[CCHCHCHCH])* has a ring that lies on the slab, and holds its Ru by only one carbon, so it's well on the way to splitting."]}, "run_times": ["a search for a fragment's poses with the learned potential PET-MAD (75 atoms): 239 s on 16 vCPUs (AMD EPYC).", "a search for a step's saddles with the learned potential PET-MAD (76 atoms): 1,454 s on 16 vCPUs (AMD EPYC).", "rev-vdW-DF2 search for a saddle and its ends in our DFT code, with the learned potential PET-MAD choosing the steps, 2 runs (76 atoms): 701 to 703 s each on 16 vCPUs (AMD EPYC).", "rev-vdW-DF2 relaxation of a slab in our DFT code (64 atoms): 29 s on 16 vCPUs (AMD EPYC).", "rev-vdW-DF2 single point on a slab in our DFT code, with a search for lower electronic states, 3 runs (64 to 76 atoms): 18 to 319 s each on 16 vCPUs (AMD EPYC).", "r²SCAN+rVV10 single point on a slab in our DFT code, with a search for lower electronic states, 2 runs (64 to 76 atoms): 115 to 175 s each on 16 vCPUs (AMD EPYC).", "optB88-vdW single point on a slab in our DFT code, with a search for lower electronic states, 2 runs (64 to 76 atoms): 35 to 46 s each on 16 vCPUs (AMD EPYC).", "RPBE single point on a slab in our DFT code, with a search for lower electronic states, 2 runs (64 to 76 atoms): 31 to 42 s each on 16 vCPUs (AMD EPYC).", "searches for saddles and their ends with a learned potential, and not DFT (76 atoms): 15 s on one shared H100.", "rev-vdW-DF2 force constants of an adsorbate by finite differences in our DFT code, 2 runs (76 atoms): 607 to 703 s each on 16 vCPUs (AMD EPYC)."]}